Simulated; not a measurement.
{"formula": "In3MoO7", "space_group": "P2_1", "property": "piezoelectric response", "method": {"name": "r²SCAN+U (U = 2.7 eV on Mo), from the Berry phases and stresses of strained cells, the Born charges and the vibrations at Γ, at 0 K, with those charges from Berry phases, and with the electronic permittivity in HSE06, in its magnetic order and averaged over that order's domains", "program": "dft", "known_error": "In our tests of r²SCAN on three crystals like wurtzite, d₃₃ was 2 to 20% from the measured one, and a soft crystal's coefficients, or those whose electrons' and atoms' parts largely cancel, can be much further off; none of those tests was on a magnet."}, "notes": ["Perturbation theory here doesn't take r²SCAN with spin, so the electronic permittivity, on which k² and g rest in part, is HSE06's. In our tests HSE06's electronic permittivity was 5% below the measured one in MnO, and 7 to 25% below PBEsol+U's in four oxides.", "The coefficients are the independent ones of one structural domain, in Voigt's notation, with x along a and y in the plane of a and b. e is for a held strain, and d for a free crystal. Both change sign in the inverted crystal.", "The remaining notes are on the crystal's structure and ground state.", "The gap in r²SCAN+U may be too narrow, but a U on Mo or W can also open a gap in a crystal that is really a metal.", "r²SCAN+U can choose the wrong magnetic order, or give one to a crystal that really has none.", "A U can give moments to a compound with one d electron that really has none, as it does the metal SrVO₃, and VO₂, whose ions really pair.", "With a U, an order of the d orbitals can distort a crystal far more than it really does."], "caution": "The crystal's structure or ground state is in some doubt; see the notes after the results.", "values": {"largest_longitudinal_e_C_per_m2": 2.39, "largest_longitudinal_d_pC_per_N": 13.0, "largest_shear_d_pC_per_N": 21.3, "size_of_hydrostatic_d_pC_per_N": 11.2, "largest_longitudinal_g_mV_m_per_N": 35.3, "largest_thickness_coupling_k2_percent": 6.8, "largest_shear_thickness_coupling_k2_percent": null, "largest_clamped_film_e31f_C_per_m2": 1.76, "largest_harvesting_figure_GPa": 9.2, "e_C_per_m2": {"e14": 0.1, "e16": 0.56, "e21": -0.38, "e22": 2.39, "e23": 1.97, "e25": 0.09, "e34": -0.34, "e36": -0.19}, "d_pC_per_N": {"d14": -0.5, "d16": 8.1, "d21": -11.4, "d22": 13.0, "d23": 9.6, "d25": -3.7, "d34": -4.0, "d36": -1.7}, "elastic_constants_GPa": {"C11": 302, "C12": 145, "C13": 117, "C22": 250, "C23": 88.1, "C33": 224, "C44": 78.7, "C55": 75.7, "C66": 69.7, "C15": -14.7, "C25": 16.8, "C35": -1.8, "C46": 17.3}}, "structure": {"cell": {"a": 6.093, "b": 7.248, "c": 6.379, "beta": 108.63}, "sites": [["In", "2a", 0.0024, 0, 0.0234], ["In", "2a", 0.4616, 0.9893, 0.5022], ["In", "2a", 0.488, 0.25, 0.9779], ["Mo", "2a", 0.0016, 0.7556, 0.5032], ["O", "2a", 0.0684, 0.0001, 0.4133], ["O", "2a", 0.1045, 0.2291, 0.8473], ["O", "2a", 0.1137, 0.7788, 0.8334], ["O", "2a", 0.2871, 0.6898, 0.4997], ["O", "2a", 0.3188, 0.2743, 0.5548], ["O", "2a", 0.3809, 0.0032, 0.1576], ["O", "2a", 0.3875, 0.4919, 0.1466]], "relaxed_in": "r²SCAN+U (U = 2.7 eV on Mo)", "starting_structure": "a calculated one from the Alexandria database"}, "ground_state": {"method": "r²SCAN+U", "program": "dft", "energy_above_hull_meV_per_atom": 81, "magnetic_order": "ferromagnetic", "kind_of_order_is_decided_in_this_method": false}, "notes_on_the_results": {"notes": ["The longitudinal e is largest in size along b, at +2.39 C/m². Of that, −0.03 comes from the electrons with the atoms held, and +2.42 from the atoms' shifts, to which the vibration at 50 cm⁻¹ (51% In, 39% O and 10% Mo, by kinetic energy) gives +1.53.", "A plate's most nearly longitudinal thickness vibration has a coupling k² of up to 6.8%, with the plate's normal along b. Along it, the static permittivity with the cell held is 35.5, and the stiffness against stretching is 250 GPa. A shear thickness vibration's k² is too unsure to count as a result, since a small error in the forces would change it by more than a quarter.", "In a film that its substrate holds in the plane, the transverse coefficient e₃₁,f, which is the charge on its faces for a stretch in the plane, is up to 1.76 C/m² in size, with the film's normal along b. With that normal, e₃₁,f is −1.76 C/m² for a stretch along (x, y, z) = (1.00, 0.00, 0.02), against +1.13 for one across that. Of the −1.76, +0.07 comes from the electrons with the atoms held, and −1.83 from the atoms' shifts, to which the vibration at 50 cm⁻¹ (51% In, 39% O and 10% Mo, by kinetic energy) gives −1.18. The harvesting figure e₃₁,f²/ε is up to 9.2 GPa, with the normal along b, where the film's relative permittivity is 38.0.", "In size, the largest longitudinal d is 13.0 pC/N, along b. The largest voltage coefficient g of a plate with electrodes on its faces, which is d over the free crystal's permittivity, both along its normal, is 35.3 mV m/N, along b. The largest shear coefficient of any cut is 21.3 pC/N in size, with the field along b, and the shear in the plane normal to the field. The hydrostatic coefficient, which is the polarisation that an equal pressure on all sides gives, is 11.2 pC/N in size. For a field along the polar axis, in whichever sense gives the larger result, the least of the three principal strain coefficients is −11.5 pC/N.", "Those oversensitive figures came out as follows: the shear k² 4.7%.", "For comparison, the crystal was relaxed again and calculated wholly in PBEsol, with a U of 4.38 eV on Mo. Its volume there is 0.1% smaller. Its gap on the k-mesh is then 0.88 eV. That gives a largest longitudinal e of 2.37 C/m² and d of 12.7 pC/N. That relaxation, and any run in PBEsol with phonons or Berry phases, count in this record's times, but not in its values.", "The remaining notes are on the crystal's structure and ground state.", "The crystal's relaxation began in space group C222_1 with 22 atoms in the primitive cell, and didn't keep that symmetry.", "The magnetic order is undecided, since an order that lay near or below parallel spins in rougher runs has no final run on this structure."]}, "run_times": {"this_property": ["r²SCAN+U finite-difference Γ-point phonons with their ground state (22 atoms, 60 k-points, spin-polarised): 75 min on 16 vCPUs (Intel Xeon).", "r²SCAN+U single point with Berry-phase polarisation, 146 runs (22 atoms, spin-polarised): from 28 s (100 k-points) to 2.2 min (180 k-points) on 16 vCPUs, summing to 2.2 h.", "HSE06 single point (22 atoms, 3×3×3 k-mesh, spin-polarised): 9.9 min on 16 vCPUs (Intel Xeon).", "HSE06 DFPT permittivity and Born charges with their ground state (22 atoms, 3×3×3 k-mesh, further k-points of its own for the field's response, spin-polarised): 12 min on 32 vCPUs (Intel Xeon).", "PBEsol+U single point, 4 runs (spin-polarised): from 22 s (44 atoms, 20 k-points) to 97 s (44 atoms, 96 k-points) on 16 vCPUs (AMD EPYC), summing to 2.8 min.", "PBEsol+U search for the lowest filling of the orbitals (44 atoms, 6 k-points, spin-polarised, light settings): 5.3 min on 4 vCPUs (AMD EPYC).", "PBEsol+U relaxation, 2 runs (44 atoms, spin-polarised): 85 s (84 k-points, 2 steps) and 2.8 min (40 k-points, 11 steps) on 16 vCPUs (AMD EPYC).", "PBEsol+U single point with band energies, 3 runs (22 atoms, 144 k-points, spin-polarised): from 28 s (bands at 30 k-points) to 97 s (bands at 251 k-points) on 16 vCPUs (AMD EPYC), summing to 2.8 min.", "PBEsol+U DFPT Γ-point phonons, permittivity and Born charges with their ground state (22 atoms, 90 k-points, further k-points of its own for the field's response, spin-polarised): 9.2 min on 16 vCPUs (Intel Xeon).", "PBEsol+U DFPT Γ-point phonons with their ground state (22 atoms, 336 k-points, spin-polarised): 28 min on 16 vCPUs (Intel Xeon).", "PBEsol+U single point with Berry-phase polarisation, 13 runs (22 atoms, 180 k-points, spin-polarised): 30 to 86 s each on 16 vCPUs (Intel Xeon), summing to 11 min.", "Together these used 81 vCPU-hours."]}}